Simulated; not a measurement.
{"formula": "NiCuSb2", "space_group": "P-3m1", "property": "phonon-limited electrical resistivity", "method": {"name": "Harmonic phonons and their coupling to the electrons by linear response in r²SCAN, without spin–orbit coupling, and then the Boltzmann equation, whose result our own script scales to the converged plasma energy", "program": "dft", "known_error": "In our tests it gave 0.35 to 1.6 times the measured resistivities of 37 compounds, and typically 0.85 times."}, "notes": ["The mesh of phonons stands for a supercell 12 Å wide. The electrons' smearing of 0.4 eV, with which the phonons were calculated, can hide a weak charge-density wave. For the sums over the Fermi surface, the phonons and their coupling were interpolated onto a much denser mesh.", "The resistivity that is given without an axis is the inverse of the conductivity's mean over directions, the mean free path is a mean too, and the plasma energy a root mean square.", "In our tests on 20 superconductors, λ in r²SCAN was typically 1.5 times the value inferred from experiment."], "caution": "Some of these results are doubtful; see the notes after them.", "structure": {"cell": {"a": 4.064, "c": 5.109}, "sites": [["Ni", "1a", 0, 0, 0], ["Cu", "1b", 0, 0, 0.5], ["Sb", "2d", "1/3", "2/3", 0.2255]], "relaxed_in": "r²SCAN", "starting_structure": "a measured one from the Crystallography Open Database"}, "values": {"resistivity_300K_microohm_cm": 9.2, "resistivity_by_axis_300K_microohm_cm": {"a": 7.9, "c": 14}, "resistivity_rise_300K_percent_per_K": 0.35, "resistivity_77K_microohm_cm": 1.7, "resistivity_of_8nm_wire_along_best_of_three_axes_300K_microohm_cm": 20, "current_weighted_mean_free_path_300K_nm": 14, "drude_lifetime_300K_fs": 14, "electronic_thermal_conductivity_by_wiedemann_franz_300K_W_per_m_K": 80, "plasma_energy_eV": 6.2, "plasma_energy_by_axis_eV": {"a": 6.7, "c": 5.2}, "root_mean_square_fermi_speed_1e6_m_per_s": 0.88, "states_of_both_spins_at_fermi_level_per_eV_per_atom": 0.35, "electron_phonon_coupling_lambda": 0.31, "transport_electron_phonon_coupling": 0.32, "phonon_energy_below_which_half_of_the_transport_coupling_lies_meV": 14, "phonon_energy_below_which_half_of_the_resistivity_at_77K_lies_meV": 12}, "ground_state": {"method": "r²SCAN", "program": "dft", "energy_above_hull_meV_per_atom": 14, "magnetic_order": "none"}, "notes_on_the_results": {"notes": ["In μΩ cm, the resistivity is 1207 times the transport coupling, λ_tr, over the square of the plasma energy in eV, times 0.97 for how fully 300 K excites the phonons, and times 0.96 for the rest: the current favours the states that scatter least, and the bands change within kT of the Fermi level. The rise with temperature and the value at 77 K are by Ziman's formula, which at 77 K lay 10 to 80% above the full Boltzmann equation in our tests.", "The wire is a square one along a, the best of three directions at right angles, whose walls scatter every electron diffusely. Wires in other directions may differ: in our two tests on cubic metals, they gave up to 7% more in NiAl, and about twice as much in ReO₃.", "The mean free path isn't scaled to the converged plasma energy, and its convergence with the mesh for the Fermi surface wasn't checked. With an eighth of the points on the mesh for the Fermi surface, the resistivity comes out 1% lower, and the wire's differs by 1%. The full mesh's density of states is within 3% of the converged one. The phonons' own mesh wasn't refined. At q = (0.5, 0, 0) and q = (0.5, 0, 0.5) in the reciprocal axes of the cell that is given, where a distortion would double the primitive cell, the phonons are merely interpolated, so an instability there could be missed."]}, "run_times": {"this_property": ["r²SCAN single point (4 atoms, 144 k-points): 5 s on 4 vCPUs (AMD EPYC).", "r²SCAN relaxation (4 atoms, 486 k-points, 4 steps): 9 s on 4 vCPUs (AMD EPYC).", "r²SCAN relaxation (4 atoms, 3,328 k-points, 4 steps): 14 s on 16 vCPUs (AMD EPYC).", "r²SCAN DFPT electron–phonon coupling with its ground state, Boltzmann resistivity and Eliashberg equations (4 atoms, 486 k-points, 18-point q-mesh, 9,216-point fine k- and q-mesh): 16 min on 16 vCPUs (AMD EPYC).", "Together these used 4.4 vCPU-hours."]}}